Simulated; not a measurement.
{"formula": "MgSiN2", "space_group": "Pna2_1", "property": "lattice thermal conductivity", "of": {"temperature_K": 600}, "method": {"name": "the phonons' Boltzmann equation with three-phonon, four-phonon and isotope scattering, and wave-like tunnelling between branches, on forces from r²SCAN", "program": "The DFT code, phono3py 4.13 and FourPhonon 1.3, with our own scripts for the force constants", "known_error": "In our test of r²SCAN near 300 K on 44 crystals that are bonded in three dimensions, it lay typically 13% above single crystals' measured values and 50% above polycrystals', and one in ten was off by a factor of 2."}, "notes": ["The crystal is taken as perfectly ordered, and any mixing of its elements on one kind of site, as in a solid solution, would usually lower the conductivity, and greatly if their masses differ widely.", "The conductivity is a mean over directions, for the perfect lattice as it is at 0 K, whether or not that survives to this temperature.", "The force constants were fitted to the forces in 86 randomly displaced supercells, with Born charges found by perturbation theory with r²SCAN.", "The strongest bonds set the cubic forces' share, which says little of a loosely held atom.", "The carriers' medians are weighted by the heat that each mode carries, and that of the free path needn't be the product of the other two. These medians follow whichever modes still carry the heat, so more scattering can raise them.", "Branches are counted from the lowest at each wavevector.", "The phonons' mesh has 441 wavevectors, and a listed mode's share of the heat is that of all its equivalent wavevectors together. The modes nearest Γ also stand for the longer waves that the mesh misses, so their shares, and those of the lowest frequencies, depend on the mesh.", "Tunnelling between branches is in the conductivity, and is left out of the shares of the heat and of the medians. Tunnelling isn't calculated again for any figure in grains, with one isotope or without four-phonon scattering.", "The grains' walls are taken to scatter every phonon.", "Wavevectors q are in the reciprocal axes of the conventional cell.", "The remaining notes are on the crystal's structure and ground state.", "The gap in r²SCAN is typically 20 to 30% too narrow, by our tests."], "caution": "The crystal's structure or ground state is in some doubt; see the notes after the results.", "structure": {"cell": {"a": 5.271, "b": 6.454, "c": 4.985}, "sites": [["Mg", "4a", 0.0846, 0.1228, 0], ["Si", "4a", 0.0701, 0.6255, 0.0124], ["N", "4a", 0.0484, 0.5953, 0.3594], ["N", "4a", 0.1094, 0.1557, 0.423]], "relaxed_in": "r²SCAN", "starting_structure": "a calculated one from the Materials Project"}, "values": {"conductivity_W_per_m_K": 24, "conductivity_by_axis_W_per_m_K": {"a": 22, "b": 25, "c": 25}, "isotopically_pure_conductivity_W_per_m_K": 25, "conductivity_in_100_nm_grains_W_per_m_K": 14, "lattice_thermal_diffusivity_mm2_per_s": 7.2, "isochoric_heat_capacity_MJ_per_m3_K": 3.36, "heat_carriers": {"median_free_path_nm": 74, "median_speed_km_per_s": 5.6, "median_lifetime_ps": 12, "percent_of_heat_capacity_that_carries_half_the_heat": 0.79}, "frequency_below_which_heat_is_carried_cm-1": {"50%": 119, "90%": 334}, "percent_of_heat_by_frequency_cm-1": {"0 to 50": 7, "50 to 100": 31, "100 to 150": 28, "150 to 200": 13, "200 to 250": 5, "250 to 300": 4, "300 to 350": 3, "350 to 400": 4, "400 to 450": 2, "over 450": 4}, "percent_of_heat_by_branch": {"1": 30, "2": 28, "3": 19, "4": 3, "5": 2, "6": 1, "7 to 48": 17}, "modes_that_carry_the_most_heat": [{"branch": 1, "at": "q = (1/7, 1/7, 1/9)", "equivalent_wavevectors": 8, "frequency_cm-1": 74, "speed_km_per_s": 5.7, "lifetime_ps": 31, "percent_of_heat": 2.7}, {"branch": 1, "at": "q = (0, 0, 1/9)", "equivalent_wavevectors": 2, "frequency_cm-1": 39, "speed_km_per_s": 5.2, "lifetime_ps": 110, "percent_of_heat": 2.4}, {"branch": 2, "at": "q = (0, 1/7, 1/9)", "equivalent_wavevectors": 4, "frequency_cm-1": 64, "speed_km_per_s": 6.2, "lifetime_ps": 44, "percent_of_heat": 2.4}, {"branch": 2, "at": "q = (0, 0, 1/9)", "equivalent_wavevectors": 2, "frequency_cm-1": 47, "speed_km_per_s": 6.3, "lifetime_ps": 76, "percent_of_heat": 2.4}, {"branch": 2, "at": "q = (0, 1/7, 0)", "equivalent_wavevectors": 2, "frequency_cm-1": 50, "speed_km_per_s": 6.7, "lifetime_ps": 66, "percent_of_heat": 2.3}, {"branch": 3, "at": "q = (1/7, 1/7, 1/9)", "equivalent_wavevectors": 8, "frequency_cm-1": 144, "speed_km_per_s": 10, "lifetime_ps": 7.6, "percent_of_heat": 2.1}, {"branch": 1, "at": "q = (0, 1/7, 0)", "equivalent_wavevectors": 2, "frequency_cm-1": 48, "speed_km_per_s": 6.5, "lifetime_ps": 64, "percent_of_heat": 2.1}, {"branch": 3, "at": "q = (0, 1/7, 0)", "equivalent_wavevectors": 2, "frequency_cm-1": 74, "speed_km_per_s": 9.9, "lifetime_ps": 27, "percent_of_heat": 2.0}], "heat_capacity_weighted_anharmonic_linewidth_percent_of_frequency": 0.96, "cubic_forces_at_classical_thermal_displacements_percent_of_harmonic": 17, "four_phonon_percent_of_heat_carrying_phonons_scattering": 5, "tunnelling_percent_of_conductivity": 3}, "measured": ["The measured thermal conductivity of the lattice is 23 W/(m K), the highest measured value, at 300 K, on a polycrystal (assessed by Bruls et al., Journal of the European Ceramic Society, 2005).", "Defects scatter too, so a real sample's value tends to lie below a perfect crystal's."], "ground_state": {"method": "r²SCAN", "program": "dft", "energy_above_hull_meV_per_atom": 0, "magnetic_order": "none"}, "notes_on_the_results": {"notes": ["The conductivity would be 6% higher without four-phonon scattering, and 1% lower in the relaxation-time approximation.", "Our own correction for the longest sound waves, which phono3py's mesh samples poorly, gives 15% of the conductivity.", "A separate calculation of its harmonic spectrum, by frozen waves, found no imaginary mode at its own wavevectors.", "The remaining notes are on the crystal's structure and ground state.", "Learned potentials relaxed some other structures of this formula and put them higher, and DFT didn't calculate them, so one may still be lower."]}, "run_times": {"this_property": ["Drawing of randomly displaced supercells: 1 s on 4 vCPUs (AMD EPYC).", "r²SCAN single point, 34 runs: from 19 s (48 atoms, 2×2×2 k-mesh) to 36 s (64 atoms, 6 k-points) on 4 vCPUs (Intel Xeon), summing to 15 min.", "r²SCAN single point, 56 runs: from 6 s (80 atoms, 4 k-points) to 69 s (80 atoms, 2×2×2 k-mesh) on 16 vCPUs, summing to 17 min.", "r²SCAN DFPT permittivity and Born charges with their ground state (16 atoms, 72 k-points, 288-point k-mesh for the field's response in a reduced basis): 45 s on 16 vCPUs (AMD EPYC).", "phono3py and FourPhonon, phonon Boltzmann transport with three-phonon scattering and randomly sampled four-phonon processes, after a fit of force constants to given forces (16 atoms, 441 three-phonon q-points): 2.8 min on 16 vCPUs (AMD EPYC).", "Together these used 6.5 vCPU-hours."]}}